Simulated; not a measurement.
{"formula": "Mn3PdS6", "space_group": "R-3", "property": "relaxed structure and formation energy", "method": {"name": "r²SCAN", "program": "dft", "known_error": "On magnetic metals in our tests, it missed measured formation enthalpies by 0.08 eV per atom and volumes by 2% on average. Its competing phases and elements may have used any of our builds. Put on one zero, their energies agreed within 0.13 meV per atom in nine of ten, but about one magnetic run in fifty ended in another state."}, "notes": ["A learned potential took the relaxation's first steps, and DFT finished it. No distortion of lower symmetry was looked for, except any that an order of spins or orbitals brings, so the crystal may be unstable against one.", "The hull is built from a list of measured and predicted phases of these elements, in the same method. Most of those were relaxed by a learned potential and then loosely by DFT, which in a few left the potential's cell as it was.", "In our tests the cohesive energies of 22 transition metals missed by 0.4 eV per atom on average, and a compound carries its elements' errors in proportion.", "A label such as Mn1 counts that element's sites, in the structure's order.", "Our list of phases has no other structure of this formula, so none was compared.", "Without a U, r²SCAN can turn an insulating sulfide or selenide with moments into a metal, as r²SCAN did GaV₄S₈ in our tests, though most such metals had no gap in HSE06 either.", "r²SCAN can give a metal moments that are too large, or that the real one lacks, and can choose the wrong order."], "caution": "Some of these results are doubtful; see the notes after them.", "values": {"formation_energy_eV_per_atom": -0.73, "energy_above_hull_meV_per_atom": 57, "cohesive_energy_eV_per_atom": 3.88, "band_gap_eV": 0.0, "states_at_fermi_level_per_eV_per_atom": 0.23, "unenhanced_sommerfeld_coefficient_mJ_per_K2_per_mol_of_atoms": 0.54, "density_g_per_cm3": 4.28, "volume_Å3_per_atom": 17.97, "magnetic_order": "antiferromagnetic", "kind_of_order_is_decided_in_this_method": true, "net_moment_μB_per_formula_unit": 0.0, "dimensions_of_bonding": 3, "is_polar": false, "nearest_neighbours_Å": {"Mn–S": 2.38, "Pd–S": 2.51}, "neighbours": {"Mn1": "6 S at 2.40 Å [MnS₆ octahedron]", "Mn2": "6 S (3 at 2.38 and 3 at 2.40 Å) and 1 Pd at 2.98 Å [MnS₆ octahedron, angles 87 to 95°]", "Pd": "6 S at 2.51 Å and 2 Mn at 2.98 Å [PdS₆ octahedron, angles 85 to 95°]", "S": "3 Mn (1 at 2.38 and 2 at 2.40 Å) and 1 Pd at 2.51 Å"}, "shortest_distances_of_other_pairs_Å": {"Mn–Mn": 3.45}, "lowest_mixture_of_other_formulas": [{"formula": "MnS2", "space_group": "P-3m1", "share_of_atoms": 0.6, "formation_energy_eV_per_atom": -0.782, "structure_is_by_analogy": true}, {"formula": "MnS", "space_group": "F-43m", "share_of_atoms": 0.2, "formation_energy_eV_per_atom": -1.12, "structure_is_from": "the Materials Project"}, {"formula": "PdS", "space_group": "P4_2/m", "share_of_atoms": 0.2, "formation_energy_eV_per_atom": -0.467, "structure_is_from": "the Materials Project"}], "energy_above_that_mixture_meV_per_atom": 57}, "structure": {"cell": {"a": 5.977, "c": 17.422}, "sites": [["Mn", "3a", 0, 0, 0], ["Mn", "6c", 0, 0, 0.3292], ["Pd", "3b", 0, 0, 0.5], ["S", "18f", -0.0064, 0.3351, 0.7427]], "relaxed_in": "r²SCAN", "before_relaxation": {"source": "a calculated one from the Alexandria database", "space_group": "R-3", "cell": {"a": 5.842, "c": 17.6}, "sites": [["Mn", "3a", 0, 0, 0], ["Mn", "6c", 0, 0, 0.3303], ["Pd", "3b", 0, 0, 0.5], ["S", "18f", 0.0001, 0.3361, 0.7418]]}}, "notes_on_the_results": {"notes": ["The states at the Fermi level are averaged over about 0.1 eV. Its bands overlap so little that this average may be what gives it most of them, so they and the Sommerfeld coefficient are only rough.", "Through its 6 S, Mn1 shares edges with 6 Mn, and corners with 6 Pd. Through its 6 S, Mn2 shares a face with 1 Pd, edges with 6 Mn, and corners with 3 Pd. Through its 6 S, Pd shares faces with 2 Mn, and corners with 12 Mn.", "The formation energy is relative to antiferromagnetic δ-Mn (lower in r²SCAN than its usual form), fcc Pd (ferromagnetic in r²SCAN, unlike the real metal; the moments lower that metal by about 10 meV per Pd atom) and orthorhombic S₈.", "The MnS in the mixture lies 45 meV per atom below its usual form, which is in space group Fm-3m (COD 9008675).", "The relaxed crystal is itself among the listed phases, one from Alexandria.", "It has no gap, as the valence and conduction bands overlap, by at least 0.20 eV."]}, "run_times": {"relaxation_and_ground_state": ["The learned potential PET-OMat, first guess at the structure, which DFT may not use (10 atoms): 8 s on 4 vCPUs (Intel Xeon).", "r²SCAN single point, 12 runs (spin-polarised): from 8 s (10 atoms, 320 k-points, light settings) to 2.0 min (20 atoms, 200 k-points, light settings) on 4 vCPUs, summing to 8.0 min.", "r²SCAN single point, 5 runs (spin-polarised): from 17 s (20 atoms, 200 k-points, light settings) to 66 s (20 atoms, 160 k-points, light settings) on 16 vCPUs, summing to 3.5 min.", "r²SCAN relaxation, 2 runs (spin-polarised): 32 s (10 atoms, 245 k-points, 7 steps) and 2.2 min (20 atoms, 196 k-points, 6 steps) on 16 vCPUs.", "r²SCAN single point (10 atoms, 320 k-points, spin-polarised, light settings): 26 s on 4 vCPUs (Intel Xeon 6975P-C).", "r²SCAN single point with band energies (20 atoms, 324 k-points, bands at 142 k-points, spin-polarised): 43 s on 16 vCPUs (Intel Xeon 6975P-C).", "r²SCAN single point with band energies, 2 runs (20 atoms, 324 k-points, spin-polarised): 78 s (bands at 38 k-points) and 96 s (bands at 47 k-points) on 4 vCPUs (Intel Xeon 6975P-C).", "Together these used 2.6 vCPU-hours."]}}